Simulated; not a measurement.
{"material": "amorphous Si₄₆Te₃₁S₂₃", "nominal_atomic_percent": {"S": 23.0, "Si": 46.0, "Te": 31.0}, "how_its_cells_were_made": "A learned potential (a NEP) cooled 6 melts of about 100 atoms (starting temperature 1200 K) at 0.7 K/ps, under 0.3 GPa, and another, PET-MAD, annealed them. VASP, in r²SCAN+rVV10 without spin, then relaxed each glass's atoms and volume at 0 K. The melts were cooled under a load, which was chosen to bring six trial glasses near their measured densities. So fast a quench leaves more disorder than a real glass has, and the composition may really crystallise or unmix.", "cells": 6, "density": {"method": "The volume that VASP's r²SCAN+rVV10 gave after the learned potential's quench.", "known_error": "It was about 4% under the measured density in 32 chalcogenide glasses and films.", "g_per_cm3": 3.4}, "thermal_conductivity": {"method": "Calculated by the harmonic theory of Allen and Feldman, in r²SCAN+rVV10 without spin, by our plane-wave PAW DFT code. That relaxed each cell's atoms again at its volume, to 0.003 eV/Å, and found its force constants by perturbation theory, at 300 eV and Γ. They were interpolated to 4×4×4 wavevectors, with the long-ranged forces of the Born charges. Those forces are left out in cell 3, where the filled and empty levels at that k-point, which may be a defect's, lie within 0.5 eV, and the levels there are smeared by 0.05 eV. A mode's diffusivity sums its couplings to the others by the heat flux, and we gave that sum's delta function a Gaussian's standard deviation of 0.61 to 0.63 meV, which is four spacings of the lower half of the modes. The modes have Bose–Einstein statistics, and the structure is frozen at every temperature. Anharmonicity, the long free paths of sound waves, any electrons' heat and a film's interfaces are left out.", "known_error": "It usually reads low, and it failed its check on changes. For about 35 chalcogenide glasses and films at room temperature, it gave a median of about 0.75 of the measured value, and 0.6 to 1.15 for eight in ten. Most bulk selenides read about 0.7, as did Ge₂Sb₂Te₅, the best-measured film, while one laboratory's films and two Te-rich glasses mostly read high. It followed the changes among bulk Ge–Ga–Se glasses, but among like tellurides it did worse than assuming none. Other temperatures are unchecked, and many such glasses soften or crystallise below 600 K.", "numerical_tests": "In tests on about ten chalcogenide cells, another k-point moved the value at 300 K by up to 4%, and the recommended 500 eV by about 1% at most. Leaving out the Born charges' forces lowered it by 2 to 6%. VASP's force constants, with our own sum, gave 7% more in one cell. Twice the atoms moved GeSe₂'s by −1 ± 3%.", "cautions": ["Some of these results are doubtful; see the notes after them."], "at_300_k_w_per_m_k": 0.174, "its_standard_error_over_the_cells": 0.003, "by_cell_at_300_k_w_per_m_k": {"1": 0.179, "2": 0.177, "3": 0.165, "4": 0.171, "5": 0.167, "6": 0.184}, "thermal_diffusivity_at_300_k_mm2_per_s": 0.142, "by_temperature_w_per_m_k": {"100 K": 0.139, "150 K": 0.155, "200 K": 0.165, "250 K": 0.17, "300 K": 0.174, "400 K": 0.178, "500 K": 0.18, "600 K": 0.181}, "notes_on_the_results": {"cautions": ["In cell 3, some interpolated modes away from Γ are imaginary, and are left out."]}}, "minimum_thermal_conductivity": {"method": "Cahill and Pohl's formula, for comparison, with the speeds of sound from Voigt's averages of VASP's r²SCAN+rVV10 elastic constants. For those a learned potential proposed how the ions follow a strain.", "known_error": "It reads high. For about 35 chalcogenides, the value at 300 K was a median 1.3 times the measured one, and 1.1 to 2.1 for eight in ten. Such cells' Young's moduli average about 14% under the measured ones, so the speeds are probably a little low.", "longitudinal_and_transverse_speeds_km_per_s": [3.21, 1.83], "at_300_k_w_per_m_k": 0.39, "at_high_temperature_w_per_m_k": 0.4}, "thermodynamics": {"method": "Our harmonic sums over the same r²SCAN+rVV10 modes of our DFT code, at constant volume.", "known_error": "They weren't checked against measurements. They leave out anharmonicity, expansion, the glass transition and the configurational entropy.", "heat_capacity_j_per_g_k": {"100 K": 0.212, "150 K": 0.273, "200 K": 0.315, "250 K": 0.343, "300 K": 0.361, "400 K": 0.383, "500 K": 0.394, "600 K": 0.401}, "vibrational_entropy_at_300_k_j_per_k_and_mole_of_atoms": 31.5, "zero_point_energy_mev_per_atom": 44.3}, "vibrations": {"method": "Our sums over the same harmonic r²SCAN+rVV10 modes and Allen–Feldman diffusivities of our DFT code, with the cells pooled. A participation ratio is 1 where all atoms share a mode's energy equally.", "known_error": "They weren't checked against measurements. In four cells of various glasses, VASP's wavenumbers agreed within about 5 cm⁻¹ (root mean square). So small a cell describes the lowest band poorly, and overstates a localised mode's participation ratio.", "columns": ["per cent of the modes", "their mean diffusivity in mm²/s", "per cent of the conductivity at 300 K", "their mean participation ratio at Γ", "per cent of the infrared intensity at Γ, by the Born charges of cells 1, 2, 4, 5 and 6"], "by_wavenumber_per_cm": {"0 to 50": [10.2, 0.364, 30.2, 0.19, 0.5], "50 to 100": [18.3, 0.216, 31.7, 0.28, 1.5], "100 to 150": [13.3, 0.132, 13.9, 0.28, 2.3], "150 to 200": [10.0, 0.112, 8.6, 0.31, 4.0], "200 to 250": [6.1, 0.072, 3.3, 0.25, 4.1], "250 to 300": [5.8, 0.074, 3.0, 0.21, 8.9], "300 to 350": [5.9, 0.057, 2.3, 0.14, 10.4], "350 to 400": [6.9, 0.047, 2.0, 0.12, 10.9], "400 to 450": [7.4, 0.043, 1.8, 0.15, 18.0], "450 to 500": [8.3, 0.053, 2.3, 0.15, 24.0], "500 to 550": [6.4, 0.027, 0.8, 0.11, 12.3], "550 to 600": [1.4, 0.005, 0.0, 0.05, 2.9], "600 to 650": [0.1, 0.003, 0.0, 0.04, 0.1]}}, "dielectric_response": {"method": "Perturbation theory in r²SCAN+rVV10 by our DFT code, on one shifted k-point, with the ions' part from the harmonic modes at Γ. One soft mode can dominate that part in a cell, so these are medians over cells 1, 2, 4, 5 and 6.", "known_error": "These weren't checked against measurements, and defect levels in a quenched cell's gap can inflate them. In 99 chalcogenide cells the electronic constant was a median 6% above that of a method in VASP, and the static one 9%. In cells 1 and 2, the program warned that the k-points may be too few for this response.", "electronic_dielectric_constant": 7.59, "static_dielectric_constant": 9.84, "mean_born_charges_e": {"S": -1.68, "Si": 1.41, "Te": -0.85}}, "run_times": ["r²SCAN+rVV10 relaxation, perturbation theory with a field and Allen–Feldman sums in our DFT code, 5 runs (100 atoms): 552 to 739 s each on 16 vCPUs (AMD EPYC).", "r²SCAN+rVV10 relaxation, perturbation theory and Allen–Feldman sums in our DFT code (100 atoms): 572 s on 16 vCPUs (AMD EPYC)."]}